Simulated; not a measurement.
{"formula": "Cs2NpI5Br", "space_group": "I4mm", "property": "magnetic ground state among collinear orders", "method": {"name": "r²SCAN+rVV10", "program": "dft", "known_error": "On compounds of Ce, Yb and the actinides in our tests, it told rightly whether a magnet has a net moment or is an antiferromagnet in 29 of 41, and gave moments to 30 of 43 that have no magnetic order."}, "notes": ["The moments are spins alone, and a site's is that within a sphere whose radius is about 0.4 of its atom's shortest bond.", "A label such as I1 counts that element's sites, in the structure's order.", "The values with spin–orbit coupling rest on a further run, with no atom moved and the spins started along c. All the others leave it out. A small change in an actinide's spin doesn't show that the coupling matters little.", "A partly filled 5f shell has several states in r²SCAN, and a calculation can end in one that is up to 0.1 eV per atom above the lowest, with another gap and another ranking of the magnetic orders.", "The moments on neptunium are the spins alone, without the orbital moment, which opposes the spin and is usually as large or larger. The real moments on neptunium, and their order, may be quite different, or they may vanish.", "r²SCAN puts the filled 5f levels of neptunium too high and the empty ones too low, so the real gap may be much wider than r²SCAN's, as it was by 1.5 to 2 eV in our tests of three dioxides.", "With spin–orbit coupling a gap in r²SCAN+rVV10 is usually too narrow, so it needn't be nearer the real one than the gap without."], "caution": "Some of these results are doubtful; see the notes after them.", "values": {"magnetic_order": "antiferromagnetic", "kind_of_order_is_decided_in_this_method": true, "net_moment_μB_per_formula_unit": 0.0, "site_moments_μB": {"Np": [3.04, -3.04], "I1": [0.04, -0.04], "I2": [0.04, -0.04], "Br": [0.03, -0.03]}, "with_spin_orbit": {"sizes_of_spin_moments_μB": {"Np": 2.89}}, "without_it_on_the_same_k_points": {"sizes_of_spin_moments_μB": {"Np": 3.04}}}, "structure": {"cell": {"a": 8.333, "c": 11.486}, "sites": [["Cs", "4b", 0, 0.5, 0], ["Np", "2a", 0, 0, 0.2456], ["I", "2a", 0, 0, 0.5047], ["I", "8c", 0.2537, 0.2537, 0.251], ["Br", "2a", 0, 0, 0.0068]], "relaxed_in": "r²SCAN+rVV10", "starting_structure": "a calculated one from the Alexandria database"}, "ground_state": {"method": "r²SCAN+rVV10", "program": "dft", "energy_above_hull_meV_per_atom": 4}, "notes_on_the_results": {"notes": ["By their coarse meshes of k-points, the list's energies can be several meV off.", "Spins are opposed in half of the Np–Np pairs at 8.23 Å and in all at 8.33 Å. The spins form alternating (110) layers, 5.9 Å apart. With its spins parallel, the net moment is 3.00 μB per formula unit, which counts the spin outside the spheres too.", "This is the lowest state found from three collinear starts. The list's distances and energies, per Np, are from rougher runs with fewer k-points, on the structure relaxed from parallel spins. With the full k-points, and relaxed only where that promised a gain, this state lies 2.1 meV per Np below parallel spins. Relaxing this order promised next to no gain, so its structure is the one to which the parallel start relaxed. In the list, the state at +917 is a metal."]}}